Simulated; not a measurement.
{"material": "WC on ZnO(10-10)", "family": "contacts to zinc oxide and gallium oxide", "design": {"semiconductor": "ZnO", "face": "(10-10)", "contact": "WC"}, "name": "WC on ZnO(10-10)", "semiconductor": "ZnO", "semiconductor_face": "(10-10)", "contact": "WC", "contact_structure": "WC type", "contact_space_group": "P-6m2", "spin": "none, so any magnetic order is left out", "terminating_element": null, "segregated_element": null, "method": "Periodic cells of alternating semiconductor and contact, each with two interfaces and its own orientation of the contact, which takes the strain. The learned potential PET-MAD chose each cell's endings and arrangement. Our DFT code then relaxed all but the semiconductor's middle in r²SCAN (PAW, 480 eV). A barrier joins r²SCAN's Fermi level to the bulk's HSE06 band edges through the electrostatic potential in that middle, with spin–orbit coupling in the valence edge. It and the interface energy are means of the cell's two interfaces. The interface energy is against the bulk semiconductor and the strained contact, whose strain energy is the learned potential's, at the chemical potentials given, which are in the middle of any range that is left free, and against the pure element for any added atoms. That with no reservoir has each cell at the potentials that favour it least, of those that the two crystals allow. A relaxation has settled once its forces are under 0.12 eV/Å and the next step promises under 0.03 eV, or once they are under 0.35 eV/Å and two steps have gained under 0.03 eV.", "check_against_measurements": {"summary": "This method failed its comparison with measurements on such contacts. Against published electron barriers of 28 contacts on ZnO and β-Ga₂O₃, it was 0.57 eV off (root mean square), and 0.28 eV too low on average. The difference between two contacts was 0.75 eV off, which is worse than the 0.25 eV of predicting none, as it makes barriers vary with the metal far more than measured ones do. Compounds and interface energies are unchecked. That comparison came before the search was made to favour stoichiometric faces, and a rerun of most of its cases was still worse than predicting none. The calculated gaps of ZnO and β-Ga₂O₃ are only 2.50 and 4.19 eV, against a measured 3.35 (as quoted in Allen's thesis, University of Canterbury, 2008) and 4.88 (as quoted by Mock et al., Physical Review B 96, 245205, 2017), so hole barriers are probably too low. So these values are this method's, and aren't known to be a real contact's.", "properties": {}}, "notes": ["every interface is clean and at 0 K; the search lets the outer 3 to 4 Å of each crystal mix, which for a reactive metal can take up most or all of the contact, as that may be only 11 Å thick", "the search is short and can miss the lowest arrangement, and the barriers have no image lowering or band bending", "the k-mesh is shifted to leave out the zone's centre, so states at a band's very edge aren't sampled; a negative barrier means that the Fermi level lies in the band, and its size is rough", "VASP supplied the band edges' small steps from the k-mesh to the true extrema, and the spin–orbit shift", "in choosing the cells, any more or less O than a stoichiometric face has was priced at whichever end of the semiconductor's range of chemical potentials favours it least"], "caution": "Some of these results are doubtful; see the notes after them.", "electron_barrier_eV": -0.04, "hole_barrier_eV": 2.54, "hse06_band_gap_eV": 2.5, "interface_energy_J_per_m2": 2.81, "interface_energy_with_no_reservoir_J_per_m2": 3.11, "values_are": "means over the cells", "cells_without_a_result": 0, "barrier_standard_error_eV": 0.19, "barrier_standard_error_is": "from the 0.27 eV by which such a contact's cells usually scatter", "chemical_potentials_against_the_elements_eV": {"Zn": -1.64, "O": -1.64, "W": -0.23, "C": -0.23}, "cells": [{"contact_face": "(11-21)", "contact_strains_percent": [3.6, 1.6], "area_angstrom2": 33.8, "formula": "C18O36W20Zn36", "electron_barrier_eV": -0.03, "hole_barrier_eV": 2.53, "interface_energy_J_per_m2": 3.01, "k_mesh": [6, 4, 1], "largest_force_eV_per_angstrom": 0.1, "relaxation_settled": true, "thickest_mixed_layer_angstrom": 0.0, "contact_atoms": 38, "contact_atoms_over_3.6_angstrom_from_the_semiconductors": 24, "structure_from_the_learned_potential": {"lattice_angstrom": [[0.0, 5.226, 0.0], [-6.478, 0.0, 0.0], [-1.268, 2.616, 38.703]], "species": ["C", "C", "W", "W", "C", "C", "W", "W", "C", "C", "W", "W", "Zn", "Zn", "O", "O", "O", "O", "Zn", "Zn", "Zn", "O", "O", "Zn", "O", "O", "Zn", "Zn", "O", "O", "Zn", "Zn", "Zn", "O", "Zn", "O", "Zn", "O", "Zn", "O", "Zn", "O", "Zn", "O", "Zn", "O", "Zn", "O", "Zn", "O", "Zn", "O", "Zn", "O", "Zn", "O", "Zn", "O", "Zn", "O", "Zn", "O", "Zn", "O", "Zn", "Zn", "O", "O", "Zn", "Zn", "O", "O", "Zn", "O", "O", "Zn", "Zn", "Zn", "O", "O", "O", "O", "Zn", "Zn", "W", "W", "C", "C", "W", "W", "C", "C", "W", "W", "C", "C", "W", "W", "C", "C", "W", "W", "C", "C", "W", "W", "C", "C", "W", "W"], "cartesian_positions_angstrom": [[-5.561, 0.754, -16.799], [-2.32, 3.367, -16.784], [-1.019, 1.62, -16.149], [-4.266, 4.241, -16.137], [-3.012, 0.722, -15.516], [-6.238, 3.367, -15.471], [-4.94, 1.671, -14.874], [-1.692, 4.217, -14.827], [-0.463, 0.708, -14.318], [-3.667, 3.35, -14.261], [-2.38, 1.578, -13.671], [-5.48, 4.42, -13.601], [-1.097, 3.396, -12.178], [-5.096, 2.138, -12.131], [-5.278, 0.102, -11.966], [-2.203, 1.222, -11.893], [-4.844, 3.003, -10.349], [-1.545, 3.401, -10.296], [-1.69, 0.152, -10.225], [-4.906, 4.992, -10.08], [-3.172, 2.574, -9.416], [-0.04, 0.61, -9.307], [-3.332, 0.587, -9.289], [-6.473, 2.581, -9.304], [-3.227, 3.206, -7.542], [-6.47, 3.229, -7.476], [-0.022, 5.21, -7.413], [-3.251, 5.188, -7.412], [-4.872, 0.616, -6.527], [-1.639, 0.625, -6.525], [-4.835, 2.594, -6.546], [-1.626, 2.603, -6.536], [-4.859, -0.004, -4.645], [-4.854, 3.241, -4.693], [-1.62, 0.001, -4.643], [-1.62, 3.246, -4.687], [0.0, 2.62, -3.74], [0.0, 0.64, -3.74], [-3.239, 2.62, -3.74], [-3.239, 0.64, -3.74], [-3.239, 0.008, -1.87], [-3.239, 3.253, -1.87], [0.0, 0.008, -1.87], [0.0, 3.253, -1.87], [-4.858, 2.62, -0.935], [-4.858, 0.64, -0.935], [-1.619, 2.62, -0.935], [-1.619, 0.64, -0.935], [-1.619, 0.008, 0.935], [-1.619, 3.253, 0.935], [-4.858, 0.008, 0.935], [-4.858, 3.253, 0.935], [-3.239, 2.62, 1.87], [-3.239, 0.64, 1.87], [0.0, 2.62, 1.87], [0.0, 0.64, 1.87], [0.0, 0.008, 3.74], [0.0, 3.253, 3.74], [-3.239, 0.008, 3.74], [-3.239, 3.253, 3.74], [-1.619, 2.615, 4.644], [-1.618, 0.634, 4.686], [-4.857, 2.61, 4.647], [-4.862, 0.629, 4.692], [-1.614, 5.219, 6.536], [-4.882, 5.21, 6.545], [-1.599, 3.241, 6.525], [-4.844, 3.232, 6.528], [-6.465, 2.579, 7.414], [-3.216, 2.602, 7.415], [-3.248, 0.62, 7.475], [-0.013, 0.597, 7.54], [-3.246, 5.2, 9.304], [-6.386, 3.205, 9.29], [-3.198, 3.229, 9.308], [-0.069, 5.191, 9.413], [-4.811, 2.386, 10.08], [-1.55, 2.768, 10.228], [-1.695, 0.792, 10.296], [-4.875, 0.397, 10.348], [-1.028, 3.839, 11.896], [-4.438, 2.72, 11.968], [-4.622, 4.759, 12.131], [-2.14, 0.778, 12.179], [-4.227, 1.813, 13.601], [-0.849, 4.194, 13.675], [-6.037, 0.742, 14.262], [-2.765, 3.326, 14.323], [-1.533, 1.606, 14.829], [-4.763, 4.288, 14.877], [-3.466, 0.757, 15.477], [-0.214, 3.338, 15.523], [-5.436, 1.633, 16.142], [-2.208, 4.236, 16.154], [-0.909, 0.758, 16.786], [-4.146, 3.37, 16.802], [-2.855, 1.625, 17.421], [-6.096, 4.241, 17.429], [-4.811, 0.756, 18.072], [-1.571, 3.364, 18.076], [-0.292, 1.631, 18.712], [-3.53, 4.244, 18.715], [-2.248, 0.757, 19.353], [-5.488, 3.373, 19.353], [-4.201, 1.631, 19.994], [-0.963, 4.244, 19.993], [-6.164, 0.756, 20.634], [-2.926, 3.364, 20.63], [-1.638, 1.625, 21.286], [-4.875, 4.241, 21.279]]}, "structure_relaxed_in_r2scan": {"lattice_angstrom": [[0.0, 5.226, 0.0], [-6.478, 0.0, 0.0], [-1.308, 2.603, 38.669]], "species": ["C", "C", "W", "W", "C", "C", "W", "W", "C", "C", "W", "W", "Zn", "Zn", "O", "O", "O", "O", "Zn", "Zn", "Zn", "O", "O", "Zn", "O", "O", "Zn", "Zn", "O", "O", "Zn", "Zn", "Zn", "O", "Zn", "O", "Zn", "O", "Zn", "O", "Zn", "O", "Zn", "O", "Zn", "O", "Zn", "O", "Zn", "O", "Zn", "O", "Zn", "O", "Zn", "O", "Zn", "O", "Zn", "O", "Zn", "O", "Zn", "O", "Zn", "Zn", "O", "O", "Zn", "Zn", "O", "O", "Zn", "O", "O", "Zn", "Zn", "Zn", "O", "O", "O", "O", "Zn", "Zn", "W", "W", "C", "C", "W", "W", "C", "C", "W", "W", "C", "C", "W", "W", "C", "C", "W", "W", "C", "C", "W", "W", "C", "C", "W", "W"], "cartesian_positions_angstrom": [[-5.543, 0.782, -16.783], [-2.304, 3.398, -16.781], [-1.008, 1.656, -16.147], [-4.256, 4.279, -16.134], [-3.027, 0.745, -15.515], [-6.248, 3.373, -15.46], [-4.926, 1.701, -14.88], [-1.701, 4.234, -14.834], [-0.473, 0.709, -14.324], [-3.665, 3.382, -14.254], [-2.388, 1.575, -13.686], [-5.556, 4.453, -13.592], [-1.093, 3.335, -12.169], [-5.106, 2.109, -12.168], [-5.407, 0.096, -11.919], [-2.186, 1.308, -11.87], [-4.836, 3.01, -10.358], [-1.537, 3.437, -10.267], [-1.667, 0.182, -10.293], [-4.897, 5.004, -10.098], [-3.162, 2.583, -9.444], [-0.042, 0.631, -9.288], [-3.316, 0.592, -9.299], [-6.461, 2.6, -9.321], [-3.225, 3.21, -7.534], [-6.464, 3.236, -7.462], [-0.025, 5.216, -7.431], [-3.243, 5.192, -7.444], [-4.866, 0.616, -6.527], [-1.64, 0.628, -6.518], [-4.83, 2.594, -6.558], [-1.624, 2.607, -6.549], [-4.859, -0.004, -4.662], [-4.854, 3.24, -4.684], [-1.62, -0.001, -4.655], [-1.62, 3.245, -4.678], [0.0, 2.62, -3.74], [0.0, 0.64, -3.74], [-3.239, 2.62, -3.74], [-3.239, 0.64, -3.74], [-3.239, 0.008, -1.87], [-3.239, 3.253, -1.87], [0.0, 0.008, -1.87], [0.0, 3.253, -1.87], [-4.858, 2.62, -0.935], [-4.858, 0.64, -0.935], [-1.619, 2.62, -0.935], [-1.619, 0.64, -0.935], [-1.619, 0.008, 0.935], [-1.619, 3.253, 0.935], [-4.858, 0.008, 0.935], [-4.858, 3.253, 0.935], [-3.239, 2.62, 1.87], [-3.239, 0.64, 1.87], [0.0, 2.62, 1.87], [0.0, 0.64, 1.87], [0.0, 0.008, 3.74], [0.0, 3.253, 3.74], [-3.239, 0.008, 3.74], [-3.239, 3.253, 3.74], [-1.618, 2.612, 4.656], [-1.619, 0.633, 4.679], [-4.858, 2.609, 4.662], [-4.862, 0.628, 4.684], [-1.615, 5.22, 6.55], [-4.886, 5.207, 6.558], [-1.598, 3.241, 6.519], [-4.85, 3.229, 6.528], [-6.472, 2.58, 7.446], [-3.214, 2.604, 7.433], [-3.252, 0.623, 7.462], [-0.014, 0.597, 7.535], [-3.253, 5.213, 9.321], [-6.398, 3.204, 9.302], [-3.194, 3.244, 9.289], [-0.074, 5.195, 9.445], [-4.817, 2.391, 10.102], [-1.57, 2.793, 10.296], [-1.699, 0.823, 10.268], [-4.879, 0.396, 10.36], [-1.043, 3.92, 11.872], [-4.299, 2.704, 11.922], [-4.604, 4.719, 12.17], [-2.138, 0.711, 12.17], [-4.145, 1.835, 13.594], [-0.836, 4.183, 13.69], [-6.035, 0.763, 14.256], [-2.75, 3.316, 14.327], [-1.522, 1.614, 14.836], [-4.774, 4.307, 14.883], [-3.453, 0.753, 15.463], [-0.196, 3.351, 15.517], [-5.444, 1.658, 16.137], [-2.215, 4.261, 16.15], [-0.919, 0.778, 16.783], [-4.158, 3.387, 16.786], [-2.867, 1.648, 17.411], [-6.109, 4.264, 17.428], [-4.828, 0.775, 18.054], [-1.591, 3.383, 18.058], [-0.309, 1.653, 18.696], [-3.548, 4.264, 18.698], [-2.266, 0.772, 19.336], [-5.505, 3.382, 19.336], [-4.222, 1.653, 19.976], [-0.983, 4.264, 19.974], [-6.181, 0.774, 20.618], [-2.94, 3.382, 20.614], [-1.664, 1.646, 21.262], [-4.9, 4.263, 21.244]]}}, {"contact_face": "(11-21)", "contact_strains_percent": [3.6, 1.6], "area_angstrom2": 33.8, "formula": "C18O37W20Zn36", "electron_barrier_eV": -0.05, "hole_barrier_eV": 2.55, "interface_energy_J_per_m2": 2.6, "k_mesh": [6, 4, 1], "largest_force_eV_per_angstrom": 0.081, "relaxation_settled": true, "thickest_mixed_layer_angstrom": 0.0, "contact_atoms": 38, "contact_atoms_over_3.6_angstrom_from_the_semiconductors": 21, "structure_from_the_learned_potential": {"lattice_angstrom": [[0.0, 5.226, 0.0], [-6.478, 0.0, 0.0], [-0.387, -2.562, 38.632]], "species": ["C", "C", "W", "W", "C", "C", "W", "W", "C", "C", "W", "W", "O", "Zn", "Zn", "O", "O", "O", "O", "Zn", "Zn", "Zn", "Zn", "O", "O", "O", "O", "Zn", "Zn", "O", "O", "Zn", "Zn", "Zn", "O", "Zn", "O", "Zn", "O", "Zn", "O", "Zn", "O", "Zn", "O", "Zn", "O", "Zn", "O", "Zn", "O", "Zn", "O", "Zn", "O", "Zn", "O", "Zn", "O", "Zn", "O", "Zn", "O", "Zn", "O", "Zn", "Zn", "O", "O", "Zn", "Zn", "O", "O", "O", "O", "Zn", "Zn", "Zn", "Zn", "O", "O", "O", "O", "Zn", "Zn", "W", "W", "C", "C", "W", "W", "C", "C", "W", "W", "C", "C", "W", "W", "C", "C", "W", "W", "C", "C", "W", "W", "C", "C", "W", "W"], "cartesian_positions_angstrom": [[-5.298, 2.473, -16.744], [-2.082, 5.095, -16.737], [-0.129, 4.226, -16.106], [-3.351, 1.592, -16.06], [-1.396, 2.498, -15.476], [-4.659, 5.076, -15.42], [-5.935, 1.581, -14.862], [-2.69, 4.188, -14.797], [-0.707, 5.103, -14.248], [-3.934, 2.462, -14.143], [-5.322, 4.237, -13.569], [-2.001, 1.596, -13.558], [-6.436, 2.516, -13.063], [-2.037, 3.923, -12.222], [-4.575, 2.006, -12.088], [-5.016, 0.086, -12.062], [-2.056, 0.759, -11.863], [-4.804, 2.986, -10.404], [-1.643, 3.376, -10.325], [-4.866, 4.966, -10.113], [-1.642, 0.115, -9.998], [-0.03, 2.588, -9.448], [-3.186, 2.571, -9.34], [-6.423, 0.606, -9.301], [-3.341, 0.59, -9.24], [-6.473, 3.21, -7.567], [-3.235, 3.21, -7.496], [-6.471, 5.187, -7.403], [-3.258, 5.185, -7.356], [-1.615, 0.619, -6.533], [-4.876, 0.618, -6.5], [-4.872, 2.592, -6.554], [-1.599, 2.6, -6.548], [-4.86, -0.011, -4.626], [-4.86, 3.238, -4.7], [-1.618, -0.001, -4.641], [-1.616, 3.244, -4.698], [0.0, 2.62, -3.74], [0.0, 0.64, -3.74], [-3.239, 2.62, -3.74], [-3.239, 0.64, -3.74], [-3.239, 0.008, -1.87], [-3.239, 3.253, -1.87], [0.0, 0.008, -1.87], [0.0, 3.253, -1.87], [-4.858, 2.62, -0.935], [-4.858, 0.64, -0.935], [-1.619, 2.62, -0.935], [-1.619, 0.64, -0.935], [-1.619, 0.008, 0.935], [-1.619, 3.253, 0.935], [-4.858, 0.008, 0.935], [-4.858, 3.253, 0.935], [-3.239, 2.62, 1.87], [-3.239, 0.64, 1.87], [0.0, 2.62, 1.87], [0.0, 0.64, 1.87], [0.0, 0.008, 3.74], [0.0, 3.253, 3.74], [-3.239, 0.008, 3.74], [-3.239, 3.253, 3.74], [-1.62, 2.605, 4.629], [-1.62, 0.627, 4.697], [-4.858, 2.614, 4.644], [-4.857, 0.632, 4.697], [-4.848, 5.219, 6.551], [-1.623, 5.213, 6.554], [-1.626, 3.238, 6.5], [-4.862, 3.239, 6.531], [-0.017, 2.586, 7.384], [-3.232, 2.585, 7.39], [-6.474, 0.608, 7.515], [-3.234, 0.608, 7.543], [-3.186, 3.235, 9.267], [-0.096, 3.222, 9.267], [-6.439, 5.205, 9.368], [-3.25, 5.209, 9.415], [-4.871, 2.75, 10.016], [-1.64, 2.398, 10.144], [-4.857, 0.787, 10.314], [-1.586, 0.401, 10.412], [-5.066, 3.526, 11.853], [-1.917, 2.781, 12.041], [-1.319, 4.756, 12.18], [-4.913, 1.183, 12.24], [-5.138, 4.086, 13.594], [-1.964, 1.76, 13.628], [-3.238, 5.16, 14.257], [-0.047, 2.57, 14.298], [-4.512, 1.621, 14.835], [-1.259, 4.292, 14.858], [-5.812, 5.152, 15.464], [-2.574, 2.54, 15.484], [-3.84, 4.265, 16.117], [-0.602, 1.66, 16.126], [-1.9, 5.145, 16.776], [-5.137, 2.527, 16.779], [-3.185, 1.652, 17.41], [-6.42, 4.271, 17.406], [-1.235, 2.532, 18.058], [-4.472, 5.141, 18.051], [-5.749, 1.653, 18.693], [-2.512, 4.265, 18.692], [-3.799, 2.525, 19.335], [-0.56, 5.141, 19.329], [-1.846, 1.654, 19.973], [-5.078, 4.262, 19.974], [-6.36, 2.533, 20.605], [-3.131, 5.139, 20.615], [-4.41, 1.65, 21.263], [-1.17, 4.274, 21.253]]}, "structure_relaxed_in_r2scan": {"lattice_angstrom": [[0.0, 5.226, 0.0], [-6.478, 0.0, 0.0], [-0.354, -2.52, 38.619]], "species": ["C", "C", "W", "W", "C", "C", "W", "W", "C", "C", "W", "W", "O", "Zn", "Zn", "O", "O", "O", "O", "Zn", "Zn", "Zn", "Zn", "O", "O", "O", "O", "Zn", "Zn", "O", "O", "Zn", "Zn", "Zn", "O", "Zn", "O", "Zn", "O", "Zn", "O", "Zn", "O", "Zn", "O", "Zn", "O", "Zn", "O", "Zn", "O", "Zn", "O", "Zn", "O", "Zn", "O", "Zn", "O", "Zn", "O", "Zn", "O", "Zn", "O", "Zn", "Zn", "O", "O", "Zn", "Zn", "O", "O", "O", "O", "Zn", "Zn", "Zn", "Zn", "O", "O", "O", "O", "Zn", "Zn", "W", "W", "C", "C", "W", "W", "C", "C", "W", "W", "C", "C", "W", "W", "C", "C", "W", "W", "C", "C", "W", "W", "C", "C", "W", "W"], "cartesian_positions_angstrom": [[-5.308, 2.43, -16.741], [-2.087, 5.049, -16.732], [-0.122, 4.191, -16.108], [-3.352, 1.548, -16.073], [-1.391, 2.462, -15.481], [-4.648, 5.04, -15.428], [-5.937, 1.552, -14.871], [-2.672, 4.146, -14.793], [-0.702, 5.086, -14.219], [-3.942, 2.413, -14.137], [-5.308, 4.258, -13.578], [-1.989, 1.637, -13.556], [-6.484, 2.53, -13.085], [-1.972, 4.027, -12.267], [-4.629, 1.993, -12.14], [-5.084, 0.097, -12.036], [-2.087, 0.88, -11.81], [-4.797, 3.009, -10.416], [-1.624, 3.439, -10.34], [-4.855, 4.996, -10.131], [-1.634, 0.17, -10.019], [-0.019, 2.624, -9.479], [-3.172, 2.601, -9.387], [-6.416, 0.644, -9.282], [-3.34, 0.619, -9.223], [-6.469, 3.229, -7.559], [-3.23, 3.223, -7.504], [-6.468, 5.206, -7.42], [-3.255, 5.197, -7.374], [-1.614, 0.63, -6.526], [-4.872, 0.627, -6.491], [-4.865, 2.601, -6.574], [-1.598, 2.612, -6.566], [-4.86, -0.012, -4.636], [-4.859, 3.236, -4.694], [-1.618, 0.0, -4.654], [-1.617, 3.244, -4.692], [0.0, 2.62, -3.74], [0.0, 0.64, -3.74], [-3.239, 2.62, -3.74], [-3.239, 0.64, -3.74], [-3.239, 0.008, -1.87], [-3.239, 3.253, -1.87], [0.0, 0.008, -1.87], [0.0, 3.253, -1.87], [-4.858, 2.62, -0.935], [-4.858, 0.64, -0.935], [-1.619, 2.62, -0.935], [-1.619, 0.64, -0.935], [-1.619, 0.008, 0.935], [-1.619, 3.253, 0.935], [-4.858, 0.008, 0.935], [-4.858, 3.253, 0.935], [-3.239, 2.62, 1.87], [-3.239, 0.64, 1.87], [0.0, 2.62, 1.87], [0.0, 0.64, 1.87], [0.0, 0.008, 3.74], [0.0, 3.253, 3.74], [-3.239, 0.008, 3.74], [-3.239, 3.253, 3.74], [-1.62, 2.603, 4.64], [-1.62, 0.625, 4.693], [-4.858, 2.613, 4.655], [-4.856, 0.632, 4.692], [-4.842, 5.227, 6.567], [-1.623, 5.216, 6.573], [-1.626, 3.242, 6.494], [-4.857, 3.245, 6.523], [-0.014, 2.592, 7.393], [-3.231, 2.596, 7.412], [-6.471, 0.616, 7.511], [-3.231, 0.62, 7.547], [-3.182, 3.26, 9.262], [-0.086, 3.239, 9.245], [-6.428, 5.222, 9.397], [-3.246, 5.235, 9.46], [-4.861, 2.781, 10.046], [-1.621, 2.41, 10.146], [-4.859, 0.83, 10.332], [-1.575, 0.407, 10.424], [-5.156, 3.585, 11.818], [-1.928, 2.758, 12.005], [-1.281, 4.72, 12.205], [-5.029, 1.254, 12.284], [-5.181, 4.095, 13.596], [-1.99, 1.801, 13.635], [-3.245, 5.149, 14.228], [-0.069, 2.584, 14.296], [-4.525, 1.616, 14.852], [-1.285, 4.286, 14.875], [-5.83, 5.162, 15.467], [-2.591, 2.538, 15.49], [-3.842, 4.255, 16.125], [-0.602, 1.65, 16.13], [-1.891, 5.137, 16.782], [-5.126, 2.518, 16.77], [-3.182, 1.641, 17.416], [-6.417, 4.262, 17.406], [-1.223, 2.524, 18.047], [-4.462, 5.133, 18.042], [-5.738, 1.644, 18.688], [-2.503, 4.256, 18.685], [-3.783, 2.524, 19.329], [-0.54, 5.14, 19.323], [-1.828, 1.643, 19.962], [-5.06, 4.253, 19.963], [-6.341, 2.526, 20.6], [-3.112, 5.135, 20.608], [-4.382, 1.639, 21.249], [-1.148, 4.267, 21.238]]}}], "notes_on_the_results": {"notes": ["at electron barriers under 0.37 eV the Fermi level is inside r²SCAN's own conduction band, whose electrons may hold the barrier up", "the search could add or remove atoms at the chemical potentials given, as if from a reservoir, and the interface energy includes what that gained; had the two crystals been their only source, with pure elements left over, the same cells would give 3.11 J/m², or less if those elements reacted in turn"]}, "run_times": ["structure search with the learned potential PET-MAD, 7 runs (94 to 224 atoms): 541 to 1,638 s each on 16 vCPUs (AMD EPYC, Intel Xeon).", "r²SCAN relaxation in our DFT code, 2 runs (110 to 111 atoms): 97 to 115 s each on 16 vCPUs (AMD EPYC).", "r²SCAN single point in our DFT code (110 atoms): 576 s on 16 vCPUs (Intel Xeon).", "r²SCAN single point in our DFT code (111 atoms): 111 s on 16 vCPUs (Intel Xeon)."]}